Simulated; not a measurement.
{"formula": "Nb2GaB", "space_group": "P6_3/mmc", "property": "relaxed structure and formation energy", "method": {"name": "r²SCAN", "program": "dft", "known_error": "On alloys and other crystals with few anions or none in our tests, it missed measured formation enthalpies by 0.05 eV per atom and volumes by 1.5% on average. Its competing phases and elements may have used any of our builds. Put on one zero, their energies agreed within 0.13 meV per atom in nine of ten, but about one magnetic run in fifty ended in another state."}, "notes": ["A learned potential took the relaxation's first steps, and DFT finished it. No distortion of lower symmetry was looked for, except any that an order of spins or orbitals brings, so the crystal may be unstable against one.", "The hull is built from a list of measured and predicted phases of these elements, in the same method. Most of those were relaxed by a learned potential and then loosely by DFT, which in a few left the potential's cell as it was.", "In our tests the cohesive energies of 22 transition metals missed by 0.4 eV per atom on average, and a compound carries its elements' errors in proportion.", "The states at the Fermi level are averaged over about 0.1 eV.", "Our list of phases has no other structure of this formula, so none was compared."], "values": {"formation_energy_eV_per_atom": -0.535, "energy_above_hull_meV_per_atom": 110, "cohesive_energy_eV_per_atom": 6.01, "band_gap_eV": 0.0, "states_at_fermi_level_per_eV_per_atom": 0.24, "unenhanced_sommerfeld_coefficient_mJ_per_K2_per_mol_of_atoms": 0.56, "density_g_per_cm3": 7.31, "volume_Å3_per_atom": 15.13, "magnetic_order": "none", "dimensions_of_bonding": 3, "is_polar": false, "nearest_neighbours_Å": {"Nb–B": 2.24, "Nb–Ga": 2.83}, "neighbours": {"Nb": "3 B at 2.24 Å, 3 Ga at 2.83 Å and 9 Nb (3 at 3.13 and 6 at 3.21 Å)", "Ga": "6 Nb at 2.83 Å and 6 Ga at 3.21 Å [anticuboctahedron]", "B": "6 Nb at 2.24 Å [BNb₆ octahedron]"}, "lowest_mixture_of_other_formulas": [{"formula": "Nb5Ga3B", "space_group": "P6_3/mcm", "share_of_atoms": 0.486, "formation_energy_eV_per_atom": -0.551, "structure_is_by_analogy": true}, {"formula": "NbB", "space_group": "Cmcm", "share_of_atoms": 0.392, "formation_energy_eV_per_atom": -0.851, "structure_is_from": "the Materials Project"}, {"formula": "Nb5Ga13", "space_group": "Cmmm", "share_of_atoms": 0.122, "formation_energy_eV_per_atom": -0.363, "structure_is_from": "the Materials Project"}], "energy_above_that_mixture_meV_per_atom": 110}, "structure": {"cell": {"a": 3.207, "c": 13.588}, "sites": [["Nb", "4f", "1/3", "2/3", 0.5926], ["Ga", "2c", "1/3", "2/3", 0.25], ["B", "2a", 0, 0, 0]], "relaxed_in": "r²SCAN", "before_relaxation": {"source": "a calculated one from the Open Quantum Materials Database", "space_group": "P6_3/mmc", "cell": {"a": 3.213, "c": 13.695}, "sites": [["Nb", "4f", "1/3", "2/3", 0.5925], ["Ga", "2c", "1/3", "2/3", 0.25], ["B", "2a", 0, 0, 0]]}}, "notes_on_the_results": {"notes": ["The formation energy is relative to bcc Nb, α-Ga and α-rhombohedral B.", "No lower state came from starting with parallel spins.", "Its electrons could fill whole bands, but these overlap the next by at least 1.22 eV."]}, "run_times": {"relaxation_and_ground_state": ["The learned potential PET-MAD, first guess at the structure, which DFT may not use (8 atoms): 17 s on 4 vCPUs (AMD EPYC).", "r²SCAN single point, 5 runs (8 atoms): from 5 s (98 k-points, spin-polarised) to 19 s (900 k-points) on 4 vCPUs, summing to 44 s.", "r²SCAN relaxation (8 atoms, 432 k-points, 6 steps): 29 s on 4 vCPUs (Intel Xeon).", "r²SCAN relaxation (8 atoms, 900 k-points, 4 steps): 6 s on 16 vCPUs (AMD EPYC).", "r²SCAN single point with band energies (8 atoms, 432 k-points, bands at 150 k-points): 8 s on 4 vCPUs (Intel Xeon).", "Together these used 8.1 vCPU-minutes."]}}